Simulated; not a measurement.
{"formula": "Ni2CuGa", "space_group": "P4/mmm", "property": "Bader charges", "method": {"name": "r²SCAN, with Bader's analysis of the density", "program": "our DFT code", "known_error": "In our tests on over 100 crystals, our DFT code's and VASP's mean charges of an element differed by 0.01 e in the median, and by about 0.3 e at most, in perchlorates, where our DFT code's match a calculation with all the electrons."}, "notes": ["A Bader charge is not an oxidation state: in a salt it's usually smaller, and in an alloy it also counts how the atoms share the space.", "Our own script averages the atoms' charges, and gives any maximum of the density on a bond between two like atoms of a non-metal or metalloid to those atoms.", "Electrons between the atoms, as in an electride, count as an atom's unless the density has a maximum there."], "values": {"mean_charges_e": {"Ni": -0.19, "Cu": -0.04, "Ga": 0.41}, "mean_basin_volumes_Å3": {"Ni": 11.4, "Cu": 11.0, "Ga": 11.3}}, "structure": {"cell": {"a": 3.672, "c": 3.355}, "sites": [["Ni", "2e", 0, 0.5, 0.5], ["Cu", "1a", 0, 0, 0], ["Ga", "1c", 0.5, 0.5, 0]], "relaxed_in": "r²SCAN", "starting_structure": "a calculated one from the Open Quantum Materials Database"}, "ground_state": {"method": "r²SCAN", "program": "our DFT code", "energy_above_hull_meV_per_atom": 0, "magnetic_order": "none"}, "run_times": {"this_property": ["Our DFT code, r²SCAN single point with Bader charges (4 atoms, 4,536 k-points): 22 s on 4 vCPUs (AMD EPYC)."]}}